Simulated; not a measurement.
{"formula": "Tl2V8O21", "space_group": "C2/m", "property": "orbital make-up of the electronic states", "method": {"name": "r²SCAN, with Löwdin's projections of the states", "program": "our DFT code", "known_error": "In our tests on 61 crystals, our DFT code and VASP agreed within 0.05 eV on a centre and 1 point on a share nine times in ten, but another choice of orbitals often changes a share by 10 to 60% of itself, and typically moves a centre by 0.1 eV, or by 0.3 for an early metal's d and 0.7 for a metal's p."}, "notes": ["Our DFT code projects the states on free atoms' orbitals, made orthogonal by Löwdin's method, and our own script averages over energy, so counts and shares are approximate.", "A shell's centre is the mean energy of the middle 80% of its filled states, over all its element's atoms, and its marks are the means around their 10% and 90% points. Its count includes its share of the bonds, so a formally empty shell has one too.", "What a shell has below the lowest energy that is counted, as in the 2s bands of N, O and F, is left out, so its count can be short.", "Energies are from the valence-band top, and states are counted down to −12 eV, or −17 for Tl 6s. A shell may have gaps between its marks, so its centre is a mean and needn't be a level. Weight in a distant band can pull a mark far out, and the centre too.", "The shares of the highest filled and the lowest empty state are means over any states that are degenerate with them. Those within 0.3 eV can differ, since a flatter band nearby can outweigh that state.", "The rest of the states lies in shells that aren't named, such as most elements' outer s, or in no orbital, as between the atoms. Most metals' empty p shells aren't projected on, so their neighbours' counts and shares take in part of that weight.", "These states are calculated without spin–orbit coupling, which would split Tl 6p.", "The remaining notes are on the crystal's structure and ground state.", "The gap in r²SCAN is typically 20 to 30% too narrow, by our tests."], "structure": {"cell": {"a": 15.276, "b": 3.547, "c": 14.994, "beta": 90.26}, "sites": [["Tl", "4i", 0.4738, 0, 0.6869], ["V", "4i", 0.0912, 0, 0.927], ["V", "4i", 0.1702, 0, 0.5246], ["V", "4i", 0.1915, 0, 0.732], ["V", "4i", 0.3114, 0, 0.9273], ["O", "2a", 0, 0, 0], ["O", "4i", 0.0485, 0, 0.8291], ["O", "4i", 0.0951, 0, 0.45], ["O", "4i", 0.1173, 0, 0.6267], ["O", "4i", 0.1941, 0, 0.034], ["O", "4i", 0.2153, 0, 0.8601], ["O", "4i", 0.2858, 0, 0.6882], ["O", "4i", 0.2894, 0, 0.4701], ["O", "4i", 0.3358, 0, 0.2577], ["O", "4i", 0.3816, 0, 0.0472], ["O", "4i", 0.388, 0, 0.8568]], "relaxed_in": "r²SCAN", "starting_structure": "a calculated one from the Materials Project"}, "values": {"filled_shells": {"Tl 6s": {"electrons_per_atom": 1.8, "centre_eV": -2.11, "lower_mark_eV": -4.9, "upper_mark_eV": -0.3}, "Tl 6p": {"electrons_per_atom": 0.5, "centre_eV": -3.28, "lower_mark_eV": -4.8, "upper_mark_eV": -1.1}, "V 3d": {"electrons_per_atom": 2.9, "centre_eV": -3.52, "lower_mark_eV": -5.1, "upper_mark_eV": -1.7}, "O 2p": {"electrons_per_atom": 4.7, "centre_eV": -2.64, "lower_mark_eV": -4.8, "upper_mark_eV": -0.7}}, "shares_within_0.3_eV_of_the_valence_band_top_percent": {"O 2p": 79, "Tl 6s": 13, "V 3d": 6, "Tl 6p": 1, "the rest": 1}, "shares_within_0.3_eV_of_the_conduction_band_bottom_percent": {"V 3d": 91, "O 2p": 8, "the rest": 1}, "shares_of_the_highest_filled_state_percent": {"O 2p": 64, "Tl 6s": 29, "V 3d": 5, "the rest": 1}, "shares_of_the_lowest_empty_state_percent": {"V 3d": 95, "O 2p": 5}}, "ground_state": {"method": "r²SCAN", "program": "our DFT code", "energy_above_hull_meV_per_atom": 9, "magnetic_order": "none"}, "run_times": {"this_property": ["Our DFT code, r²SCAN single point with density of states (31 atoms, 147 k-points, 1,024-point k-mesh for the density of states): 2.3 min on 16 vCPUs (AMD EPYC)."]}}